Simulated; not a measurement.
{"formula": "MnSO4", "space_group": "Pnma", "property": "magnetic ordering temperature, exchange couplings and magnons", "method": {"name": "r²SCAN+U (U = 1.7 eV on Mn) fit to collinear orders' energies, with a classical Monte Carlo", "program": "The DFT code and UppASD 6.0.2", "known_error": "On oxides and fluorides with a U it was mostly too low, and came within a quarter of the measured ordering temperature for 7 of 9 in our first test but only 1 of 11 in a second, where it gave 0.1 to 2 times the measured one, and it was far too high for a ferromagnetic iodide."}, "notes": ["The couplings are from the energies of collinear orders, with the relaxed crystal held. 15 runs were made, in cells of up to 48 atoms. The k-meshes have 16 to 36 points.", "The magnons are from linear spin-wave theory without anisotropy.", "The Curie–Weiss temperature is much rougher than an ordering temperature, and can have the wrong sign where couplings compete.", "A coupling's neighbours are the number of such pairs that an atom of its first site has, on average.", "With the same couplings, quantum spins S would have mean-field and Curie–Weiss temperatures (S + 1)/S times as large as these classical ones.", "With a U the couplings and magnons may still be too strong. Classical spins order too low, which can hide that in the temperature.", "The remaining notes are on the crystal's structure and ground state.", "In our tests on oxides of divalent Mn or Ni, the gap in r²SCAN with a U was mostly too narrow, by up to 1.8 eV.", "r²SCAN+U can choose the wrong magnetic order, or give one to a crystal that really has none."], "caution": "The crystal's structure or ground state is in some doubt; see the notes after the results.", "values": {"neel_temperature_K": 17, "mean_field_temperature_K": 21, "curie_weiss_temperature_K": -22, "model_keeps_the_order": true, "magnon_bandwidth_meV": 2.2, "fastest_magnon_speed_km_per_s": 1.2, "slowest_magnon_speed_km_per_s": 0.95, "mean_spins_with_what_they_induce_μB": {"Mn": 5.0}, "chief_couplings": [{"pair": "Mn–Mn", "distance_Å": 3.49, "neighbours": 2, "spins": "opposed", "J_meV": -0.81}, {"pair": "Mn–Mn", "distance_Å": 4.83, "neighbours": 2, "spins": "parallel", "J_meV": 0.01}, {"pair": "Mn–Mn", "distance_Å": 5.04, "neighbours": 4, "spins": "parallel", "J_meV": -0.01}, {"pair": "Mn–Mn", "distance_Å": 5.96, "neighbours": 4, "spins": "opposed", "J_meV": -0.41}, {"pair": "Mn–Mn", "distance_Å": 6.13, "neighbours": 4, "spins": "opposed", "J_meV": -0.53}, {"pair": "Mn–Mn", "distance_Å": 6.13, "neighbours": 4, "spins": "opposed", "J_meV": -0.04}]}, "measured": ["Measured on MnSO4 (Cmcm): Curie-Weiss temperature -24 K (magnetic susceptibility).", "Measured on MnSO4 (Cmcm): Curie-Weiss temperature -24 K (anhydrous, Curie-Weiss fit to susceptibility).", "Measured on MnSO4 (Cmcm): Curie-Weiss temperature -24 K (Curie-Weiss fit to paramagnetic susceptibility).", "Measured on MnSO4 (Cmcm): Néel temperature 11.5 K (by magnetic susceptibility, on a powder).", "Measured on MnSO4 (orthorhombic, Cmcm): Néel temperature 11.5 K."], "structure": {"cell": {"a": 8.852, "b": 6.98, "c": 4.832}, "sites": [["Mn", "4a", 0, 0, 0], ["S", "4c", 0.1796, 0.25, 0.4838], ["O", "4c", 0.1264, 0.25, 0.7759], ["O", "4c", 0.349, 0.25, 0.4734], ["O", "8d", 0.1272, 0.0747, 0.3469]], "relaxed_in": "r²SCAN+U (U = 1.7 eV on Mn)", "starting_structure": "a calculated one from the Open Quantum Materials Database"}, "ground_state": {"method": "r²SCAN+U", "program": "dft", "energy_above_hull_meV_per_atom": 0, "magnetic_order": "antiferromagnetic"}, "notes_on_the_results": {"notes": ["They are fitted to E = −Σ J e·e over pairs of unit vectors, so a positive J favours parallel spins. There are 7 couplings, out to 7.0 Å, which take in those of longer bonds. Of the couplings, 1 is too small to tell from none, and taken as none. The fit misses the energies by 0.01 meV per spin, where those energies span 5.6 meV per spin.", "All of one atom's couplings add up to: Mn +5.53 meV. In such a sum each counts as positive where it favours this order. In the model, parallel spins lie 5.6 meV per spin above this order, with the structure held.", "In the model this order is stable against every small turn, so no spiral, canting or other order lies lower.", "The remaining notes are on the crystal's structure and ground state.", "In rougher runs, whose k-points may differ, another magnetic order lies only 2.7 meV per Mn above the one that is given, and has a gap in r²SCAN+U that is about 0.4 eV narrower."]}, "run_times": {"this_property": ["r²SCAN+U single point, 4 runs (24 atoms, 36 k-points, spin-polarised): 16 to 23 s each on 4 vCPUs (AMD EPYC), summing to 80 s.", "r²SCAN+U single point, 11 runs (48 atoms, 16 k-points, spin-polarised): 11 to 16 s each on 16 vCPUs (AMD EPYC), summing to 2.5 min.", "UppASD, classical Heisenberg Monte Carlo temperature scan with the model's ground state and spin waves (4 spins and 40 couplings per cell, supercells of some thousands of spins): 21 s on 16 vCPUs (AMD EPYC).", "Together these used 50 vCPU-minutes."]}}